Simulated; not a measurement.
{"formula": "RbCdScSe3", "space_group": "P2_1/m", "property": "Bader charges", "method": {"name": "r²SCAN+rVV10, with Bader's analysis of the density", "program": "our DFT code", "known_error": "In our tests on over 100 crystals, our DFT code's and VASP's mean charges of an element differed by 0.01 e in the median, and by about 0.3 e at most, in perchlorates, where our DFT code's match a calculation with all the electrons."}, "notes": ["Sites are numbered by element in the order of the structure's list, and are given only where an element's atoms differ by 0.05 e or more.", "A Bader charge is not an oxidation state: in a salt it's usually smaller, and in an alloy it also counts how the atoms share the space.", "Our own script averages the atoms' charges, and gives any maximum of the density on a bond between two like atoms of a non-metal or metalloid to those atoms.", "The remaining notes are on the crystal's structure and ground state.", "The gap in r²SCAN+rVV10 is typically 20 to 30% too narrow, by our tests."], "structure": {"cell": {"a": 8.803, "b": 4.087, "c": 10.075, "beta": 109.71}, "sites": [["Rb", "2e", 0.2262, 0.25, 0.2503], ["Cd", "2e", 0.0833, 0.25, 0.6152], ["Sc", "2e", 0.6685, 0.25, 0.1261], ["Se", "2e", 0.12, 0.25, 0.8791], ["Se", "2e", 0.5268, 0.25, 0.8523], ["Se", "2e", 0.7613, 0.25, 0.4463]], "relaxed_in": "r²SCAN+rVV10", "starting_structure": "a calculated one from the Alexandria database"}, "values": {"mean_charges_e": {"Rb": 0.82, "Cd": 0.66, "Sc": 1.81, "Se": -1.1}, "charges_of_unlike_sites_e": {"Se1": -1.12, "Se2": -1.24, "Se3": -0.93}, "mean_basin_volumes_Å3": {"Rb": 28.4, "Cd": 19.3, "Sc": 11.2, "Se": 36.3}}, "ground_state": {"method": "r²SCAN+rVV10", "program": "our DFT code", "energy_above_hull_meV_per_atom": 41, "magnetic_order": "none"}, "run_times": {"this_property": ["Our DFT code, r²SCAN+rVV10 single point with Bader charges (12 atoms, 120 k-points): 21 s on 16 vCPUs (Intel Xeon)."]}}